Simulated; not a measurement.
{"formula": "VCr3", "space_group": "Fm-3m", "property": "orbital make-up of the electronic states", "method": {"name": "r²SCAN, with Löwdin's projections of the states", "program": "our DFT code", "known_error": "In our tests on 61 crystals, our DFT code and VASP agreed within 0.05 eV on a centre and 1 point on a share nine times in ten, but another choice of orbitals often changes a share by 10 to 60% of itself, and typically moves a centre by 0.1 eV, or by 0.3 for an early metal's d and 0.7 for a metal's p."}, "notes": ["Our DFT code projects the states on free atoms' orbitals, made orthogonal by Löwdin's method, and our own script averages over energy, so counts and shares are approximate.", "A shell's centre is the mean energy of the middle 80% of its filled states, over all its element's atoms, and its marks are the means around their 10% and 90% points. Its count includes its share of the bonds, so a formally empty shell has one too.", "Energies are from the Fermi level, and states are counted down to −17 eV. A shell may have gaps between its marks, so its centre is a mean and needn't be a level. Weight in a distant band can pull a mark far out, and the centre too.", "Densities of states are of both spins, and are converged to about 5%, except beside narrow peaks and in dips. Those at the Fermi level are averaged over about 0.1 eV, so beside a steep edge they take in its tail.", "The rest of the states lies in shells that aren't named, such as most elements' outer s, or in no orbital, as between the atoms. Most metals' empty p shells aren't projected on, so their neighbours' counts and shares take in part of that weight.", "The remaining notes are on the crystal's structure and ground state.", "r²SCAN puts the magnetic metals Cr, Fe and Co too low in energy beside many of their compounds, so one that has been made can seem unstable, most of all where that element is among its competing phases.", "r²SCAN can give a metal moments that are too large, or that the real one lacks, and can choose the wrong order."], "values": {"filled_shells": {"V 3d": {"electrons_per_atom": 3.9, "centre_eV": -1.35, "lower_mark_eV": -3.2, "upper_mark_eV": -0.3}, "Cr 3d": {"electrons_per_atom": 5.1, "centre_eV": -1.79, "lower_mark_eV": -3.2, "upper_mark_eV": -0.6}}, "states_at_the_fermi_level_per_eV_per_atom": 0.61, "mean_states_per_eV_per_atom_in_ranges_from_the_fermi_level": {"−1.5 to 0 eV": 1.56, "−0.3 to 0 eV": 0.88, "0 to 0.3 eV": 0.57, "0 to 1.5 eV": 0.3}, "shares_at_the_fermi_level_percent": {"Cr 3d": 44, "V 3d": 35, "the rest": 21}, "states_at_the_fermi_level_per_eV_per_atom_of_its_element": {"V 3d": 0.85, "Cr 3d": 0.35}}, "structure": {"cell": {"a": 5.898}, "sites": [["V", "4a", 0, 0, 0], ["Cr", "4b", 0.5, 0.5, 0.5], ["Cr", "8c", 0.25, 0.25, 0.25]], "relaxed_in": "r²SCAN", "starting_structure": "a calculated one from the Alexandria database"}, "ground_state": {"method": "r²SCAN", "program": "our DFT code", "energy_above_hull_meV_per_atom": 37, "magnetic_order": "ferrimagnetic"}, "notes_on_the_results": {"notes": ["Within 1.5 eV of the Fermi level the density of states, per eV and atom and averaged over about 0.1 eV, is highest (2.02) at −0.50 eV. It stays above half of that from −2.43 to −0.18 eV, which reaches beyond those 1.5 eV. Within 1.5 eV of the Fermi level it is lowest (0.10) at +0.70 eV."]}, "run_times": {"this_property": ["Our DFT code, r²SCAN single point with density of states (4 atoms, 10×10×10 k-mesh, 19×19×19 k-mesh for the density of states, spin-polarised): 45 s on 4 vCPUs (Intel Xeon)."]}}